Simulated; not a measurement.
{"formula": "Ra2AmS6", "space_group": "P4_2/nmc", "property": "orbital make-up of the electronic states", "method": {"name": "r²SCAN+rVV10, with Löwdin's projections of the states", "program": "our DFT code", "known_error": "In our tests on 61 crystals, our DFT code and VASP agreed within 0.05 eV on a centre and 1 point on a share nine times in ten, but another choice of orbitals often changes a share by 10 to 60% of itself, and typically moves a centre by 0.1 eV, or by 0.3 for an early metal's d and 0.7 for a metal's p."}, "notes": ["Our DFT code projects the states on free atoms' orbitals, made orthogonal by Löwdin's method, and our own script averages over energy, so counts and shares are approximate.", "A shell's centre is the mean energy of the middle 80% of its filled states, over all its element's atoms, and its marks are the means around their 10% and 90% points. Its count includes its share of the bonds, so a formally empty shell has one too.", "Energies are from the valence-band top, and states are counted down to −12 eV, or −17 for Am 6d and S 3p. A shell may have gaps between its marks, so its centre is a mean and needn't be a level. Weight in a distant band can pull a mark far out, and the centre too.", "In reality the 5f states of Am are much changed by spin–orbit coupling and by correlation, which are left out, so their figures are only a rough guide.", "The shares of the highest filled and the lowest empty state are means over any states that are degenerate with them. Those within 0.3 eV can differ, since a flatter band nearby can outweigh that state.", "The rest of the states lies in shells that aren't named, such as most elements' outer s, or in no orbital, as between the atoms. Most metals' empty p shells aren't projected on, so their neighbours' counts and shares take in part of that weight.", "The empty d shell of Ra is projected on for the shares, and not for the counts.", "The d shells of Ra and Am are wide enough to take in part of the neighbours' states, so their weight in the filled states can be too high.", "The remaining notes are on the crystal's structure and ground state.", "Nearly all the compounds of Am and Ra from which the hull is built are copies of like elements' compounds, so a missing competing phase is likelier than usual.", "A partly filled 5f shell has several states in r²SCAN, and a calculation can end in one that is up to 0.1 eV per atom above the lowest, with another gap and another ranking of the magnetic orders. In our tests against measurement, r²SCAN bound trivalent americium too weakly, by about 0.8 eV for each Am atom, and tetravalent by 0.4. So it can make americium divalent where it really isn't.", "The ground state's moments on americium are the spins alone, without the orbital moments that spin–orbit coupling brings. In trivalent americium, the usual kind, the orbital moment cancels the spin, so americium may really have no moment.", "r²SCAN puts the filled 5f levels of americium too high and the empty ones too low, so the real gap may be much wider than r²SCAN's.", "The ground state's two gaps alone don't show whether spin–orbit coupling has inverted the bands.", "r²SCAN+rVV10 can choose the wrong magnetic order, or give one to a crystal that really has none."], "caution": "The crystal's structure or ground state is in some doubt; see the notes after the results.", "values": {"filled_shells": {"Am 6d": {"electrons_per_atom": 2.3, "centre_eV": null, "lower_mark_eV": null, "upper_mark_eV": -1.4}, "Am 5f": {"electrons_per_atom": 6.3, "centre_eV": -1.19, "lower_mark_eV": -2.1, "upper_mark_eV": -0.5}, "S 3p": {"electrons_per_atom": 4.7, "centre_eV": -2.53, "lower_mark_eV": -5.5, "upper_mark_eV": -0.6}}, "shares_within_0.3_eV_of_the_valence_band_top_percent": {"S 3p": 72, "Am 5f": 19, "Ra 6d": 4, "Am 6d": 2, "the rest": 3}, "shares_within_0.3_eV_of_the_conduction_band_bottom_percent": {"S 3p": 45, "Am 5f": 45, "Am 6d": 3, "Ra 6d": 3, "the rest": 3}, "shares_of_the_highest_filled_state_percent": {"S 3p": 86, "Am 5f": 8, "Am 6d": 1, "Ra 6d": 1, "the rest": 3}, "shares_of_the_lowest_empty_state_percent": {"Am 5f": 53, "S 3p": 36, "Ra 6d": 5, "Am 6d": 1, "the rest": 5}, "other_spins_edge_below_the_valence_band_top_eV": 0.16, "other_spins_edge_above_the_conduction_band_bottom_eV": 1.37, "top_and_bottom_have_opposite_spins": false}, "structure": {"origin_choice": 2, "cell": {"a": 5.514, "c": 16.05}, "sites": [["Ra", "4c", 0.75, 0.25, 0.1185], ["Am", "2a", 0.75, 0.25, 0.75], ["S", "4d", 0.25, 0.25, 0.2332], ["S", "8g", 0.25, 0.5629, 0.4163]], "relaxed_in": "r²SCAN+rVV10", "starting_structure": "a guess, made by putting other elements into another crystal's structure, with its cell estimated from like compounds, by learned potentials and a fit to DFT's volumes"}, "ground_state": {"method": "r²SCAN+rVV10", "program": "our DFT code", "energy_above_hull_meV_per_atom": 17, "magnetic_order": "ferromagnetic", "kind_of_order_is_decided_in_this_method": false}, "notes_on_the_results": {"notes": ["Part of Am 6d lies far down, among the s bands, which pull its lower mark down to −12.9 eV, and can pull its centre too, which comes out at −5.10 eV, so neither is given as a value.", "The remaining notes are on the crystal's structure and ground state.", "The magnetic order is undecided, since the lowest states are too close to rank with confidence."]}, "run_times": {"this_property": ["Our DFT code, r²SCAN+rVV10 single point with density of states, 2 runs (18 atoms, 108 k-points, 400-point k-mesh for the density of states, spin-polarised): 70 s to 2.9 min each on 16 vCPUs.", "Of these, the runs added for the analysis of the shells (methods run: r²SCAN+rVV10) used 19 vCPU-minutes.", "Of these, the runs added for the analysis of the band edges (methods run: r²SCAN+rVV10) used 46 vCPU-minutes.", "A calculation may also rest on runs that weren't added for it."]}}